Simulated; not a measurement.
{"formula": "TaCoSn", "space_group": "F-43m", "property": "band gap", "method": {"name": "HSE06, without phonons or spin–orbit coupling, but for the values that name the coupling", "program": "dft", "known_error": "In our tests on eight compounds of Cr, Fe, Co or Ni without moments, HSE06's gap was always wider than the measured one, by 0.5 to 2.3 eV, about as much as it lay above plain r²SCAN's."}, "notes": ["The change that spin–orbit coupling makes to the gap is from HSE06 made self-consistent with it."], "values": {"band_gap_eV": 1.53, "gap_type": "indirect", "valence_top_at": "L", "conduction_bottom_at": "X", "least_direct_gap_eV": 1.97, "least_direct_gap_at": "X", "band_gap_with_spin_orbit_eV": 1.43, "least_direct_gap_with_spin_orbit_eV": 1.68}, "structure": {"cell": {"a": 5.919}, "sites": [["Ta", "4a", 0, 0, 0], ["Co", "4c", 0.25, 0.25, 0.25], ["Sn", "4b", 0.5, 0.5, 0.5]], "relaxed_in": "r²SCAN", "starting_structure": "a calculated one from the Materials Cloud three-dimensional crystals database, as copied in the data set Massive Atomic Diversity"}, "ground_state": {"method": "r²SCAN", "program": "dft", "energy_above_hull_meV_per_atom": 0, "band_gap_eV": 1.21, "band_gap_with_spin_orbit_eV": 1.19, "magnetic_order": "none"}, "run_times": {"this_property": ["HSE06 single point with band energies (3 atoms, 7×7×7 k-mesh, bands at 4 k-points): 23 s on 16 vCPUs (AMD EPYC).", "HSE06 single point (3 atoms, 4×4×4 k-mesh): 4 s on 16 vCPUs (Intel Xeon).", "HSE06+SOC single point (3 atoms, 4×4×4 k-mesh): 10 s on 16 vCPUs (AMD EPYC).", "Together these used 9.9 vCPU-minutes."]}}